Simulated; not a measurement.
{"molecule": "Te(CF3)", "what": "The cross section and rate for the ionisation of (trifluoromethyl)tellurium by electrons, with its polarisability, in the gas", "formula": "CF3Te", "ligands": {"CF3": "trifluoromethyl"}, "about": "Each species is calculated as one molecule in vacuum, in its lowest form found. Molecules are chosen to fill series, and some have never been made.", "series": ["The ions of M(CF3), in the gas", "The ions of TeX, in the gas"], "method": {"structure": "The lowest form found of the neutral, a doublet, from starts that the learned potential OrbMol-v2 proposed. It was relaxed in ωB97X-D3(BJ), in PySCF.", "cross_section": "The binary-encounter-Bethe (BEB) model of Kim and Rudd (Phys. Rev. A 50, 3954), a formula with no fitted constant, on the binding and kinetic energies of Hartree–Fock orbitals from PySCF 2.15.1. Those are in def2-TZVP. The level with the largest share (93%) of the orbital that ωB97X-D3(BJ)'s ion lacks is moved to ωB97M-V's vertical ionisation energy, as is any that lies above that, and the others keep Hartree–Fock's energies, which are often too deep. The rates depend strongly on those levels, so they're rougher than the peak. It's the total over all the ions that a collision gives, but leaves out excitation followed by autoionisation. Orbitals of like energies are listed together. Atoms beyond Ne have that basis uncontracted, and SBKJC core potentials, after Huo and Kim (Chem. Phys. Lett. 319, 576). Ionisation from those cores is left out.", "on_G₀W₀'s_levels": "The same sum, on ωB97X-D3(BJ)'s orbitals in that basis, with their binding energies from PySCF's G₀W₀ (density-fitted, by analytic continuation), and with no level moved. Each estimates a band of the photoelectron spectrum, without spin–orbit coupling, though beyond about 20 eV a real band often breaks up into satellites. Levels that DFT puts deeper than 40 eV only keep DFT's energies, and are marked so. A level's make-up is Löwdin's, in the free atoms' orbitals. Each spin has levels of its own, which only roughly stand for the ion's multiplets.", "dipole_and_polarisability": "ωB97M-V without its VV10 term, in PySCF, with all electrons in x2c-TZVPPall and diffuse functions. The polarisability is the electronic part alone, from the dipole in small static fields."}, "checks_against_measurements": ["On 13 measured peak cross sections of main-group molecules (etchants, CO2 and halides of Si, Ga, Ge and Sn), BEB on Hartree–Fock's levels is off by a mean of 1.54 Å² (20.6%), and it misses the limits that were set beforehand (20% in values, 50% in their differences, and 85% of those with the right sign). Its mean signed error is -9.8%, and its largest is 3.71 Å². Its differences between related molecules are 38% off, and 10 of the 11 that are clearly not zero have the right sign. On those 13, BEB on G₀W₀'s levels is off by 22.7%, and misses the limits too. On 7 more (alcohols, oxides of nitrogen and C2H2), which are too few to judge, the two are off by 12.5% and 20.6%, or 16.1% and 19.5% with a rough value for SiMe4.", "The rates, and the cross sections away from the peak, aren't checked.", "On 240 measured photoelectron bands up to 20 eV, of 50 small closed-shell molecules with no metal (matched in order), G₀W₀ is off by a mean of 0.24 eV (1.6%) and at most 1.0 eV, which passes the limit of 3% that was set beforehand. On 58 measured first bands of closed shells, many with heavy atoms, G₀W₀ is off by a mean of 0.15 eV (1.3%) and at most 0.5 eV, which passes the limit of 3% that was set beforehand. Radicals' aren't checked.", "On 16 measured polarisabilities (of hydrides, halides, three metallocenes and OsO4), ωB97M-V is off by a mean of 0.31 Å³ (3.6%), which passes the limit of 6% that was set beforehand, as do its trends. It had no case like this one, so this counts as unchecked."], "vertical_ionisation_energy_eV": {"ωB97M-V": 9.42, "PBE0-D3(BJ)": 9.37, "r²SCAN-D4": 9.32, "B2GP-PLYP-D3(BJ)": 9.37, "CCSD(T)": 9.39}, "Hartree–Fock_orbitals_[binding_eV,kinetic_eV,electrons]": [[9.1, 12.9, 1, "moved to the ionisation energy"], [9.5, 13.1, 1], [11.1, 13.8, 1], [12.9, 44.3, 2], [17.8, 94.6, 2], [18.3, 91.0, 4], [19.4, 46.1, 1], [19.5, 84.0, 4], [20.6, 53.6, 1], [22.5, 75.8, 4], [23.2, 48.0, 1], [24.0, 40.2, 1], [26.8, 70.7, 2], [44.6, 105.3, 4], [47.2, 91.6, 2], [313.5, 436.6, 2], [716.9, 1013.4, 6]], "BEB_cross_section_Å²": {"10 eV": 0.123, "12 eV": 0.67, "15 eV": 1.63, "20 eV": 2.96, "30 eV": 5.38, "50 eV": 7.62, "70 eV": 8.3, "100 eV": 8.34, "200 eV": 7.04, "500 eV": 4.4, "1000 eV": 2.75}, "its_peak": {"eV": 86, "Å²": 8.4}, "BEB_rate_coefficient_for_Maxwellian_electrons_m³_per_s": {"kT = 2 eV": {"value": 3.1e-16, "with_the_methods'_highest_and_lowest_ionisation_energies": [3.1e-16, 3.1e-16]}, "kT = 3 eV": {"value": 2.1e-15, "with_the_methods'_highest_and_lowest_ionisation_energies": [2.1e-15, 2.2e-15]}, "kT = 5 eV": {"value": 1.2e-14, "with_the_methods'_highest_and_lowest_ionisation_energies": [1.2e-14, 1.2e-14]}, "kT = 10 eV": {"value": 5.7e-14, "with_the_methods'_highest_and_lowest_ionisation_energies": [5.7e-14, 5.7e-14]}}, "on_G₀W₀'s_levels": {"G₀W₀_levels_[binding_eV,kinetic_eV,electrons,make-up]": [[9.0, 14.2, 1, "96% Te 5p"], [9.4, 14.4, 1, "96% Te 5p"], [10.5, 15.2, 1, "96% Te 5p"], [12.2, 51.7, 2, "36% Te 5p, 36% F 2p"], [15.4, 96.6, 2, "100% F 2p"], [16.0, 91.3, 4, "98% F 2p"], [17.0, 85.3, 4, "99% F 2p"], [17.8, 49.7, 1, "50% F 2p, 40% Te 5s"], [18.3, 54.1, 1, "55% F 2p, 28% Te 5s"], [20.3, 77.6, 4, "75% F 2p"], [21.0, 41.0, 1, "36% Te 5s, 33% F 2p"], [21.4, 45.6, 1, "39% Te 5s, 35% F 2p"], [23.5, 58.9, 1, "34% F 2p, 22% Te 5s"], [23.6, 69.4, 1, "42% F 2p, 21% C 2s"], [38.2, 105.7, 4, "82% F 2s"], [40.9, 89.9, 2, "69% F 2s, 20% C 2s"], [286.9, 436.0, 2, "100% C 1s", "DFT's"], [675.0, 1012.8, 6, "100% F 1s", "DFT's"]], "BEB_cross_section_Å²": {"10 eV": 0.191, "12 eV": 0.816, "15 eV": 1.85, "20 eV": 3.54, "30 eV": 6.39, "50 eV": 8.86, "70 eV": 9.58, "100 eV": 9.57, "200 eV": 8.02, "500 eV": 4.98, "1000 eV": 3.1}, "its_peak": {"eV": 83, "Å²": 9.66}, "BEB_rate_coefficient_for_Maxwellian_electrons_m³_per_s": {"kT = 2 eV": 3.8e-16, "kT = 3 eV": 2.5e-15, "kT = 5 eV": 1.4e-14, "kT = 10 eV": 6.7e-14}, "agreement": "Its first level, at 9.04 eV, is 2% below ωB97M-V's vertical ionisation energy without its spin–orbit shift. Its peak is 15% above that on Hartree–Fock's levels, and its rate at kT = 3 eV is 20% above theirs."}, "in_ωB97M-V": {"dipole_moment_D": 1.73, "mean_polarisability_Å³": 8.13}, "atoms_in_ωB97X-D3(BJ)_Å": "Te 0.000 0.000 0.000; F 0.667 -0.632 2.797; C -0.435 -0.368 2.082; F -1.013 0.725 2.611; F -1.275 -1.398 2.257", "run_times": ["ωB97X-D3(BJ) relaxations of a neutral species, with its vibrations, and its single points in four functionals and with spin–orbit coupling, and its ions at that structure, its Hartree–Fock orbitals and its dipole in small fields, in PySCF (5 atoms): 582 s on 4 vCPUs (AMD EPYC).", "ωB97X-D3(BJ) single points of a neutral and its cation, with the neutral's Hartree–Fock orbitals and G0W0 levels, in PySCF (5 atoms): 43 s on 4 vCPUs (AMD EPYC)."]}